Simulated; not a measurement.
{"formula": "Sc4CuAuC2", "space_group": "P-6m2", "property": "orbital make-up of the electronic states", "method": {"name": "r²SCAN, with Löwdin's projections of the states", "program": "our DFT code", "known_error": "In our tests on 61 crystals, our DFT code and VASP agreed within 0.05 eV on a centre and 1 point on a share nine times in ten, but another choice of orbitals often changes a share by 10 to 60% of itself, and typically moves a centre by 0.1 eV, or by 0.3 for an early metal's d and 0.7 for a metal's p."}, "notes": ["Our DFT code projects the states on free atoms' orbitals, made orthogonal by Löwdin's method, and our own script averages over energy, so counts and shares are approximate.", "A shell's centre is the mean energy of the middle 80% of its filled states, over all its element's atoms, and its marks are the means around their 10% and 90% points. Its count includes its share of the bonds, so a formally empty shell has one too.", "Energies are from the Fermi level, and states are counted down to −12 eV, or −17 for Sc 3d and C 2p. A shell may have gaps between its marks, so its centre is a mean and needn't be a level. Weight in a distant band can pull a mark far out, and the centre too.", "Densities of states are of both spins, and are converged to about 5%, except beside narrow peaks and in dips. Those at the Fermi level are averaged over about 0.1 eV, so beside a steep edge they take in its tail.", "The rest of the states lies in shells that aren't named, such as most elements' outer s, or in no orbital, as between the atoms. Most metals' empty p shells aren't projected on, so their neighbours' counts and shares take in part of that weight.", "The d shell of Sc is wide enough to take in part of the neighbours' states, so its weight in the filled states and at the Fermi level can be too high.", "These states are calculated without spin–orbit coupling, which would split Au 5d."], "caution": "The crystal's structure or ground state is in some doubt; see the notes after the results.", "values": {"filled_shells": {"Sc 3d": {"electrons_per_atom": 1.8, "centre_eV": null, "lower_mark_eV": null, "upper_mark_eV": -0.3}, "Cu 3d": {"electrons_per_atom": 9.7, "centre_eV": -3.22, "lower_mark_eV": -3.6, "upper_mark_eV": -2.6}, "Au 5d": {"electrons_per_atom": 9.7, "centre_eV": -5.1, "lower_mark_eV": -5.7, "upper_mark_eV": -3.9}, "C 2p": {"electrons_per_atom": 3.5, "centre_eV": -2.29, "lower_mark_eV": -3.6, "upper_mark_eV": -1.6}}, "states_at_the_fermi_level_per_eV_per_atom": 0.53, "mean_states_per_eV_per_atom_in_ranges_from_the_fermi_level": {"−1.5 to 0 eV": 0.18, "−0.3 to 0 eV": 0.43, "0 to 0.3 eV": 0.72, "0 to 1.5 eV": 0.66}, "shares_at_the_fermi_level_percent": {"Sc 3d": 65, "C 2p": 5, "Cu 3d": 1, "Au 5d": 1, "the rest": 27}, "states_at_the_fermi_level_per_eV_per_atom_of_its_element": {"Sc 3d": 0.7, "Cu 3d": 0.064, "Au 5d": 0.042, "C 2p": 0.11}}, "structure": {"cell": {"a": 3.393, "c": 13.067}, "sites": [["Sc", "2g", 0, 0, 0.3352], ["Sc", "2h", "1/3", "2/3", 0.1511], ["Cu", "1a", 0, 0, 0], ["Au", "1d", "1/3", "2/3", 0.5], ["C", "2i", "2/3", "1/3", 0.2461]], "relaxed_in": "r²SCAN", "starting_structure": "a calculated one from the Open Quantum Materials Database"}, "ground_state": {"method": "r²SCAN", "program": "our DFT code", "energy_above_hull_meV_per_atom": 112, "magnetic_order": "ferromagnetic", "kind_of_order_is_decided_in_this_method": false}, "notes_on_the_results": {"notes": ["Part of Sc 3d lies far down, among the s bands, which pull its lower mark down to −7.0 eV, and can pull its centre too, which comes out at −2.44 eV, so neither is given as a value.", "Within 1.5 eV of the Fermi level the density of states, per eV and atom and averaged over about 0.1 eV, is highest (0.80) at +0.25 eV. Within 1.5 eV of the Fermi level it is lowest (0.008) at −1.10 eV.", "The remaining notes are on the crystal's structure and ground state.", "The magnetic order is undecided, since the lowest states are too close to rank with confidence. DFT often gives a metal weak moments that the real one lacks, so this one's may not be real."]}, "run_times": {"this_property": ["Our DFT code, r²SCAN single point with density of states (8 atoms, 432 k-points, 2,420-point k-mesh for the density of states, spin-polarised): 60 s on 16 vCPUs (Intel Xeon)."]}}